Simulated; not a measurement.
{"formula": "Ag2GaAlSe4", "space_group": "I-4", "property": "point defect", "of": {"defect": "Mg on Ga's site"}, "method": {"name": "r²SCAN+rVV10 supercell at one k-point, searched from several starting structures in PBEsol, corrected for its size, and set against HSE06's band edges", "program": "VASP 6.6.1, with our DFT code for the band edges and the permittivity, and pydefect 0.10.1 for the correction", "known_error": "Twenty-four acceptors' levels were 0.26 eV from measured ones on average, and mostly too deep; formation energies were 0.5 eV off for Schottky and Frenkel pairs, nearly all in halides, and a like calculation of neutral oxygen vacancies was 0.8 eV off."}, "notes": ["Charges from +1 to −1 were calculated, in a supercell of 48 atoms whose images lie 10.9 Å apart. There, at one mean-value k-point, away from Γ, VASP relaxed nine defect structures with PBEsol, and then, with r²SCAN+rVV10, the best at each charge that the defect held. A relaxation stops, often at its first step in the second functional, once it is predicted to gain under 4 meV more in the first or 8 meV in the second, and that gain is counted. One that runs out of steps may have up to 50 meV left. The size correction (after Kumagai and Oba) uses a static permittivity of 9.2 to 9.4 by axis.", "The remaining notes are on the crystal's structure and ground state.", "r²SCAN+rVV10 puts Cu's and Ag's filled d levels too high, so such a compound's gap is typically 0.6 to 1.1 eV too narrow, and can close."], "caution": "Some of these results are doubtful; see the notes after them.", "structure": {"cell": {"a": 5.985, "c": 10.886}, "sites": [["Ag", "2a", 0, 0, 0], ["Ag", "2c", 0, 0.5, 0.25], ["Ga", "2b", 0, 0, 0.5], ["Al", "2d", 0, 0.5, 0.75], ["Se", "8g", 0.2163, 0.2509, 0.6259]], "relaxed_in": "r²SCAN+rVV10", "starting_structure": "a calculated one from the Open Quantum Materials Database"}, "values": {"host_band_gap_eV": 1.88, "stable_charges": [0, -1], "transition_levels": [{"charges": "0/-1", "above_valence_band_eV": 0.06, "below_conduction_band_eV": 1.82, "kind": "probably a shallow acceptor"}], "formation_energy_with_fermi_level_at_valence_band_top_eV": {"+1": 1.69, "0": 1.14, "-1": 1.19}, "formation_energy_with_fermi_level_in_mid_gap_eV": 0.25, "growth_for_these_energies": {"favours_the_defect": "most", "chemical_potentials_from_elements_at_0_K_eV": {"Mg": -2.88, "Ga": -1.77}, "in_equilibrium_with": ["solid AgGaSe₂ from the Materials Project", "solid MgSe from the Materials Project", "solid MgSe₂ from the Materials Project", "solid Ag₉GaSe₆ from the Materials Project"]}, "unpaired_electrons": {"0": 1, "-1": 0}}, "ground_state": {"method": "r²SCAN+rVV10", "program": "our DFT code", "energy_above_hull_meV_per_atom": 1, "magnetic_order": "none"}, "notes_on_the_results": {"notes": ["Aligned by the mean electrostatic potential, HSE06's valence-band top lies 0.38 eV below r²SCAN+rVV10's, and its conduction-band bottom 0.23 eV above r²SCAN+rVV10's, whose gap is 1.27 eV with the supercell's settings. Unless it is said below, a deep level stays put while those edges move, so its depth changes by that edge's shift.", "At a charge of 0 the hole has a wide orbital made of the band's own states, so that hole's energy is counted from the valence-band top, and moves with it from r²SCAN to HSE06.", "At a charge of −1, it has 4 Se at 2.51 Å, where Ga had 4 Se at 2.41 Å. At a charge of 0, with one unpaired electron, it has 4 Se at 2.52 Å, where Ga had 4 Se at 2.41 Å.", "At a charge of +1 it or the atoms near it can rearrange, but the best such structure that was found misses being stable by 0.56 eV where it comes nearest: it has 4 Se at 2.43 to 2.62 Å, where Ga had 4 Se at 2.41 Å, and lies 0.7 Å off the site, and 2 Se atoms have moved 0.8 Å off their sites, and two Se have formed a bond of 2.51 Å.", "These energies put the crystal 1 meV per atom above its competing phases of other formulas, which is within the functional's error, so it is taken as level with them, which narrows the chemical potentials' range or fixes them.", "These further numbers aren't settled. At a charge of 0 the search for a trapped hole found one that is bound by 0.38 eV, but only 14% of it lies on its leading atom. The distortion that traps the hole costs 0.13 eV, so that its light would peak at 1.37 eV.", "With the Fermi level less than 0.69 eV below the conduction-band bottom its energy is below zero, so it would form until it had pushed the Fermi level back.", "The level (0/−1) is probably shallow, since nearly all of its depth is the correction for the cell's size. Only the nearest neighbours are listed, so longer bonds may be left out."]}, "run_times": {"this_property": ["Our DFT code, r²SCAN single point, 2 runs (8 atoms): 8 s (4×4×4 k-mesh) and 15 s (200 k-points) on 4 vCPUs (AMD EPYC).", "Our DFT code, r²SCAN single point with band energies, 3 runs (8 atoms): from 9 s (4×4×4 k-mesh, bands at 3 k-points) to 21 s (4×4×4 k-mesh, bands at 62 k-points) on 4 vCPUs (AMD EPYC), summing to 40 s.", "Our DFT code, HSE06 single point with band energies (8 atoms, 75 k-points, bands at 2 k-points): 57 s on 16 vCPUs (AMD EPYC).", "Our DFT code, r²SCAN DFPT Γ-point phonons, permittivity and Born charges with their ground state (8 atoms, 128 k-points, further k-points of its own for the field's response): 78 s on 16 vCPUs (AMD EPYC).", "pydefect, finite-size charge corrections, 14 runs: 2 to 3 s each on 4 vCPUs, summing to 29 s.", "Its runs, timed or not, include those on the perfect crystal, and any on an element, but not those behind its hull of competing phases."]}}